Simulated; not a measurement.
{"formula": "Cu2ZrSe3", "space_group": "P2_1/m", "property": "orbital make-up of the electronic states", "method": {"name": "r²SCAN+rVV10, with Löwdin's projections of the states", "program": "our DFT code", "known_error": "In our tests on 61 crystals, our DFT code and VASP agreed within 0.05 eV on a centre and 1 point on a share nine times in ten, but another choice of orbitals often changes a share by 10 to 60% of itself, and typically moves a centre by 0.1 eV, or by 0.3 for an early metal's d and 0.7 for a metal's p."}, "notes": ["Our DFT code projects the states on free atoms' orbitals, made orthogonal by Löwdin's method, and our own script averages over energy, so counts and shares are approximate.", "A shell's centre is the mean energy of the middle 80% of its filled states, over all its element's atoms, and its marks are the means around their 10% and 90% points. Its count includes its share of the bonds, so a formally empty shell has one too.", "Energies are from the valence-band top, and states are counted down to −12 eV, or −17 for Zr 4d and Se 4p. A shell may have gaps between its marks, so its centre is a mean and needn't be a level. Weight in a distant band can pull a mark far out, and the centre too.", "The shares of the highest filled and the lowest empty state are means over any states that are degenerate with them. Those within 0.3 eV can differ, since a flatter band nearby can outweigh that state.", "The rest of the states lies in shells that aren't named, such as most elements' outer s, or in no orbital, as between the atoms. Most metals' empty p shells aren't projected on, so their neighbours' counts and shares take in part of that weight.", "These states are calculated without spin–orbit coupling, which would split Se 4p.", "The remaining notes are on the crystal's structure and ground state.", "r²SCAN+rVV10 puts Cu's and Ag's filled d levels too high, so such a compound's gap is typically 0.6 to 1.1 eV too narrow, and can close."], "values": {"filled_shells": {"Cu 3d": {"electrons_per_atom": 9.7, "centre_eV": -3.0, "lower_mark_eV": -4.5, "upper_mark_eV": -1.6}, "Zr 4d": {"electrons_per_atom": 2.9, "centre_eV": null, "lower_mark_eV": null, "upper_mark_eV": -1.4}, "Se 4p": {"electrons_per_atom": 4.6, "centre_eV": -3.54, "lower_mark_eV": -5.6, "upper_mark_eV": -1.2}}, "shares_within_0.3_eV_of_the_valence_band_top_percent": {"Se 4p": 50, "Cu 3d": 34, "Zr 4d": 14, "the rest": 2}, "shares_within_0.3_eV_of_the_conduction_band_bottom_percent": {"Zr 4d": 70, "Se 4p": 16, "Cu 3d": 6, "the rest": 8}, "shares_of_the_highest_filled_state_percent": {"Se 4p": 56, "Cu 3d": 32, "Zr 4d": 10, "the rest": 2}, "shares_of_the_lowest_empty_state_percent": {"Zr 4d": 75, "Se 4p": 13, "Cu 3d": 4, "the rest": 8}}, "structure": {"cell": {"a": 6.99, "b": 3.777, "c": 10.033, "beta": 101}, "sites": [["Cu", "2e", 0.0574, 0.25, 0.424], ["Cu", "2e", 0.582, 0.25, 0.0835], ["Zr", "2e", 0.2465, 0.25, 0.7058], ["Se", "2e", 0.5907, 0.25, 0.8388], ["Se", "2e", 0.7245, 0.25, 0.4955], ["Se", "2e", 0.935, 0.25, 0.1767]], "relaxed_in": "r²SCAN+rVV10", "starting_structure": "a calculated one from the Alexandria database"}, "ground_state": {"method": "r²SCAN+rVV10", "program": "our DFT code", "energy_above_hull_meV_per_atom": 45, "magnetic_order": "none"}, "notes_on_the_results": {"notes": ["Part of Zr 4d lies far down, among the s bands, which pull its lower mark down to −9.1 eV, and can pull its centre too, which comes out at −3.51 eV, so neither is given as a value.", "The remaining notes are on the crystal's structure and ground state.", "The crystal lies 45 meV per atom above another structure of this formula, one built by analogy with a form of Cu₂ZrTe₃, in space group C2/m."]}, "run_times": {"this_property": ["Our DFT code, r²SCAN+rVV10 single point with density of states (12 atoms, 120 k-points, 720-point k-mesh for the density of states): 41 s on 16 vCPUs (AMD EPYC)."]}}